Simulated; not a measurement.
{"material": "P-62m Pd₂Si(10-10) on C2/m CuAl(11-2)", "family": "joints between two conductors", "design": {"substrate": "CuAl", "film": "Pd2Si", "fit": 1}, "method": "One abrupt interface between two stoichiometric slabs in vacuum, at 0 K, with the film strained to the substrate. Indices are on the axes of each space group's standard setting. Each crystal was relaxed beforehand in r²SCAN+rVV10 in VASP. The learned potential PET-MAD ranked its faces and endings, and with D3 chose the arrangement, and but for magnetic metals and some other magnets set the film's thinning and inner displacements and each slab's far face, which DFT holds as they are. r²SCAN+rVV10 in our DFT code (PAW, 480 eV, dipole correction) relaxed up to 6 Å on each side of the interface, and the same atoms of each slab alone, for up to three pairs of endings. The values are those of the pair whose joined cell has the lowest energy in that DFT, once their unlike far faces are allowed for. The joined cells have the same atoms, and what one far face costs more than another is taken from single points of the same method, on slabs as wide as one repeat of the ending, which have those far faces, as the potential relaxed them, under the same top. A pair whose interface has other shares of the elements can't be compared in that way. It is placed by its work of separation less the cost of its two cuts, which is the potential's with the bare slabs' gain in DFT taken off, against a pair that differs from it in nothing else, and where two do, against the one that puts it further forward.", "check_against_measurements": {"summary": "The works were compared with published values for 30 pairs. The 6 pairs of solid elements, whose values rest on estimated surface energies, were 0.27 J/m² off (root mean square), but the 24 of a metal on a carbide, nitride or boride, mostly measured as liquid drops and then raised by 28% (the median by which the solid metals' calculated surface energies exceed their liquids' measured surface tensions), were 1.3 J/m² too high on average, and their differences hardly beat predicting none (1.15 against 1.26 J/m²). The work functions of 41 faces, nearly all of elements, were 0.31 eV off, and 0.11 eV too low on average. Works between other compounds, and the distance, are unchecked. About a fifth of the library was added after this comparison: most of its magnets, ordered alloys and semimetals, every crystal of over 24 atoms, and those with Pr, Nd or a noble gas.", "properties": {"work of separation": {"bar": "missed, with an error in a change of 1.18 J/m², against a bar of 0.45 and 1.44 for predicting no change", "least_change_taken_as_resolved": "1.45 J/m²"}, "contact potential": {"bar": "missed, with an error in a change of 0.41 eV, against a bar of 0.30 and 0.82 for predicting no change", "least_change_taken_as_resolved": "0.45 eV"}}}, "warnings": ["Nothing tests how far the two crystals would react in time, or whether this interface could be grown. Other faces, endings or oxygen contents can give very different values."], "caution": "Some of these results are doubtful; see the notes after them.", "substrate": {"formula": "CuAl", "space_group": "C2/m", "lattice_lengths_A": [11.932, 4.062, 6.834], "face": "(11-2)", "cells_in_the_ending": 1, "outer_planes_before_relaxing": "CuAl, CuAl₂ at 0.6 Å, CuAl at 0.9 Å, CuAl at 1.4 Å", "on_the_relaxed_bare_face": "each element's outermost atom lies at a depth of 0.0 Å for Cu and 0.3 Å for Al", "bare_work_function_eV": 4.4}, "film": {"formula": "Pd2Si", "space_group": "P-62m", "lattice_lengths_A": [6.466, 6.466, 3.492], "face": "(10-10)", "cells_in_the_ending": 1, "outer_planes_before_relaxing": "Pd, Si at 0.3 Å, Pd at 0.7 Å, Pd₂Si at 2.2 Å", "on_the_relaxed_bare_face": "each element's outermost atom lies at a depth of 0.0 Å for Pd and 0.2 Å for Si", "note": "The lattice lengths are the unstrained crystal's, and the bare levels the strained film's.", "bare_work_function_eV": 4.83}, "fit": "5 cells of Pd₂Si(10-10) on 2 of CuAl(11-2), with [1-210] along [1-10], in 107.6 Å² and 235 atoms; the film is strained by −2.2% and −2.5% in the plane and +3.3% along its normal", "values": {"work_of_separation_J_per_m2": 2.88, "shortest_distance_across_A": 2.36, "contact_potential_eV": 0.44}, "standard_errors": {}, "definitions": {"work_of_separation_J_per_m2": "The energy to part the interface into two relaxed slabs, with the film still strained.", "shortest_distance_across_A": "The shortest distance between an atom of the substrate and one of the film.", "contact_potential_eV": "The film's work function less the substrate's, on the bare faces that join."}, "search": ["the learned potential PET-MAD, with D3's dispersion, relaxed 126 placings of 9 pairs of endings, and has a work of separation of 3.22 J/m² for this one", "CuAl ends, before relaxing and in one cell of its face, in CuAl, CuAl₂ at 0.6 Å, CuAl at 0.9 Å, CuAl at 1.4 Å", "Pd₂Si ends, before relaxing and in one cell of its face, in Pd, Si at 0.3 Å, Pd at 0.7 Å, Pd₂Si at 2.2 Å"], "other_endings": null, "bonding": "shortest distance across 2.36 Å (Si–Cu, the film's atom first); contacts within 1.17 times their covalent radii and 0.7 Å of both atoms' shortest: Si–Cu 4.6 per nm² at 2.36–2.77 Å, Pd–Cu 11.2 per nm² at 2.40–3.08 Å, Pd–Al 16.7 per nm² at 2.44–2.94 Å, Si–Al 2.8 per nm² at 2.53–2.70 Å", "structure": {"cell_A": [[6.302, 0.0, 0.0], [0.02, 17.072, 0.0], [0.0, 0.0, 43.2]], "symbols": "Cu Cu Al Al Cu Al Cu Al Al Cu Cu Cu Al Al Cu Al Cu Al Al Cu Cu Cu Al Al Cu Al Cu Al Al Cu Cu Cu Al Al Cu Al Cu Al Al Cu Cu Cu Al Al Cu Al Cu Al Al Cu Cu Cu Al Al Cu Al Cu Al Al Cu Cu Cu Al Al Cu Al Cu Al Al Cu Cu Cu Al Al Cu Al Cu Al Al Cu Cu Cu Al Al Cu Al Cu Al Al Cu Cu Cu Al Al Cu Al Cu Al Al Cu Pd Si Pd Pd Pd Si Pd Si Pd Pd Si Pd Pd Pd Si Pd Si Pd Pd Si Pd Pd Pd Si Pd Si Pd Pd Si Pd Pd Pd Si Pd Si Pd Pd Si Pd Pd Pd Si Pd Si Pd Pd Si Pd Pd Pd Si Pd Si Pd Pd Si Pd Pd Pd Si Pd Si Pd Pd Si Pd Pd Pd Si Pd Si Pd Pd Si Pd Pd Pd Si Pd Si Pd Pd Si Pd Pd Pd Si Pd Si Pd Pd Si Pd Pd Pd Si Pd Si Pd Pd Si Pd Pd Pd Si Pd Si Pd Pd Si Pd Pd Pd Si Pd Si Pd Pd Si Pd Pd Pd Si Pd Si Pd Pd Si Pd Pd Pd Si Pd Si Pd", "substrate_atoms": 100, "positions_from_the_learned_potential_A": [[6.16, 2.55, 7.26], [1.83, 1.19, 7.64], [1.25, 7.32, 7.94], [1.92, 3.66, 7.8], [3.18, 5.83, 8.08], [3.72, 8.31, 8.0], [3.99, 2.22, 8.35], [5.21, 4.44, 8.36], [6.1, 0.8, 8.91], [5.33, 6.84, 8.94], [1.03, 5.38, 9.42], [3.11, 4.06, 10.0], [2.36, 1.54, 10.09], [3.08, 6.56, 10.42], [4.45, 0.14, 10.57], [4.91, 2.66, 10.66], [5.3, 5.14, 10.88], [0.38, 7.27, 10.97], [1.14, 3.75, 11.37], [0.33, 1.23, 11.44], [2.39, 8.36, 11.98], [4.42, 6.97, 12.51], [3.64, 4.46, 12.54], [4.41, 0.92, 12.92], [5.76, 3.05, 13.05], [6.2, 5.56, 13.21], [0.32, 8.07, 13.37], [1.67, 1.66, 13.5], [2.46, 6.65, 13.88], [1.67, 4.15, 13.95], [3.7, 2.77, 14.47], [5.76, 1.35, 14.98], [4.95, 7.37, 15.07], [5.73, 3.82, 15.49], [0.78, 5.99, 15.51], [1.22, 8.47, 15.69], [1.6, 2.46, 15.91], [3.0, 4.52, 16.15], [3.72, 1.06, 16.35], [2.94, 7.0, 16.47], [5.04, 5.7, 16.99], [0.84, 4.37, 17.53], [6.28, 1.43, 17.49], [0.76, 6.87, 17.9], [2.15, 0.22, 18.17], [2.32, 2.69, 18.41], [2.9, 5.42, 18.71], [4.35, 7.58, 18.39], [4.91, 3.66, 18.31], [4.26, 1.37, 18.73], [6.17, 11.09, 7.26], [1.84, 9.72, 7.64], [1.26, 15.85, 7.94], [1.93, 12.19, 7.8], [3.19, 14.36, 8.08], [3.73, 16.85, 8.0], [4.0, 10.75, 8.35], [5.22, 12.97, 8.36], [6.11, 9.34, 8.91], [5.34, 15.38, 8.94], [1.04, 13.91, 9.42], [3.12, 12.6, 10.0], [2.37, 10.07, 10.09], [3.09, 15.1, 10.42], [4.46, 8.67, 10.57], [4.92, 11.2, 10.66], [5.31, 13.67, 10.88], [0.39, 15.81, 10.97], [1.15, 12.28, 11.37], [0.34, 9.76, 11.44], [2.4, 16.9, 11.98], [4.43, 15.51, 12.51], [3.65, 12.99, 12.54], [4.42, 9.46, 12.92], [5.78, 11.58, 13.05], [6.21, 14.09, 13.21], [0.33, 16.6, 13.37], [1.68, 10.19, 13.5], [2.48, 15.19, 13.87], [1.66, 12.67, 13.92], [3.69, 11.29, 14.44], [5.74, 9.87, 14.98], [4.97, 15.95, 15.03], [5.71, 12.35, 15.43], [0.81, 14.51, 15.49], [1.27, 17.0, 15.71], [1.61, 10.95, 15.9], [2.99, 13.07, 16.01], [3.71, 9.57, 16.26], [3.02, 15.6, 16.44], [5.04, 14.25, 16.84], [0.7, 12.81, 17.46], [6.29, 10.24, 17.57], [0.77, 15.29, 17.89], [2.08, 8.93, 18.07], [2.36, 11.45, 18.42], [2.85, 13.92, 18.29], [4.38, 15.88, 18.65], [4.78, 12.45, 18.51], [4.23, 10.0, 18.56], [0.12, 15.56, 35.94], [1.74, 13.85, 35.68], [4.1, 13.85, 35.47], [2.41, 15.55, 33.94], [0.19, 13.85, 33.74], [4.82, 15.56, 33.91], [3.99, 13.85, 32.32], [1.67, 13.84, 31.89], [6.07, 15.56, 31.54], [2.97, 15.55, 30.34], [4.82, 13.85, 30.01], [0.85, 13.85, 29.63], [5.52, 15.56, 28.08], [3.34, 13.85, 28.08], [1.67, 15.56, 28.08], [0.85, 13.85, 26.53], [4.82, 13.85, 26.14], [2.97, 15.55, 25.82], [6.1, 15.54, 24.58], [1.67, 13.83, 24.24], [4.0, 13.79, 23.84], [2.36, 15.53, 22.35], [0.2, 13.81, 22.3], [4.86, 15.53, 22.4], [4.13, 13.96, 20.6], [1.72, 13.9, 20.36], [0.1, 15.69, 20.23], [0.12, 12.14, 35.94], [1.74, 10.43, 35.68], [4.1, 10.43, 35.47], [2.4, 12.14, 33.94], [0.19, 10.43, 33.74], [4.82, 12.14, 33.91], [3.98, 10.43, 32.32], [1.67, 10.43, 31.89], [6.07, 12.14, 31.54], [2.97, 12.14, 30.34], [4.81, 10.43, 30.01], [0.85, 10.43, 29.63], [5.51, 12.15, 28.08], [3.34, 10.44, 28.08], [1.66, 12.14, 28.08], [0.85, 10.43, 26.53], [4.81, 10.43, 26.14], [2.97, 12.14, 25.82], [6.14, 12.15, 24.57], [1.68, 10.47, 24.26], [4.01, 10.51, 23.85], [2.42, 12.18, 22.15], [0.22, 10.39, 22.36], [4.86, 12.16, 22.22], [4.11, 10.3, 20.95], [1.79, 10.07, 20.53], [0.29, 11.96, 20.08], [0.12, 8.73, 35.94], [1.73, 7.02, 35.68], [4.1, 7.02, 35.47], [2.4, 8.73, 33.94], [0.18, 7.02, 33.74], [4.82, 8.73, 33.91], [3.98, 7.02, 32.32], [1.67, 7.01, 31.89], [6.06, 8.73, 31.54], [2.96, 8.72, 30.34], [4.81, 7.02, 30.01], [0.84, 7.02, 29.63], [5.51, 8.74, 28.08], [3.34, 7.02, 28.08], [1.66, 8.73, 28.08], [0.85, 7.02, 26.53], [4.81, 7.02, 26.14], [2.96, 8.72, 25.82], [6.09, 8.71, 24.59], [1.64, 6.96, 24.25], [4.01, 6.93, 23.87], [2.36, 8.67, 22.5], [0.16, 6.97, 22.26], [4.85, 8.69, 22.47], [3.98, 7.18, 20.78], [1.68, 6.97, 20.41], [6.31, 8.62, 19.74], [0.11, 5.31, 35.94], [1.73, 3.6, 35.68], [4.09, 3.6, 35.47], [2.4, 5.31, 33.94], [0.18, 3.6, 33.74], [4.81, 5.31, 33.91], [3.97, 3.6, 32.32], [1.66, 3.6, 31.89], [6.06, 5.31, 31.54], [2.96, 5.31, 30.34], [4.8, 3.6, 30.01], [0.84, 3.61, 29.63], [5.5, 5.32, 28.08], [3.33, 3.61, 28.08], [1.66, 5.31, 28.08], [0.84, 3.6, 26.53], [4.8, 3.6, 26.14], [2.96, 5.31, 25.82], [6.12, 5.29, 24.57], [1.64, 3.6, 24.23], [3.98, 3.64, 23.83], [2.37, 5.31, 22.3], [0.13, 3.68, 22.27], [4.75, 5.31, 22.18], [3.91, 3.56, 20.55], [1.54, 4.06, 20.37], [5.98, 5.49, 19.76], [0.11, 1.9, 35.94], [1.72, 0.19, 35.68], [4.09, 0.19, 35.47], [2.39, 1.9, 33.94], [0.18, 0.19, 33.74], [4.81, 1.9, 33.91], [3.97, 0.19, 32.32], [1.66, 0.18, 31.89], [6.06, 1.9, 31.54], [2.95, 1.9, 30.34], [4.8, 0.19, 30.01], [0.84, 0.19, 29.63], [5.5, 1.91, 28.08], [3.33, 0.2, 28.08], [1.65, 1.9, 28.08], [0.84, 0.19, 26.53], [4.8, 0.19, 26.14], [2.96, 1.9, 25.82], [6.07, 1.95, 24.6], [1.65, 0.24, 24.27], [3.98, 0.23, 23.84], [2.35, 1.97, 22.28], [0.16, 0.28, 22.41], [4.79, 1.96, 22.26], [4.04, 0.12, 20.86], [1.74, 0.28, 20.56], [0.19, 2.05, 19.98]], "relaxed_positions_A": [[6.16, 2.55, 7.26], [1.83, 1.19, 7.64], [1.25, 7.32, 7.94], [1.92, 3.66, 7.8], [3.18, 5.83, 8.08], [3.72, 8.31, 8.0], [3.99, 2.22, 8.35], [5.21, 4.44, 8.36], [6.1, 0.8, 8.91], [5.33, 6.84, 8.94], [1.03, 5.38, 9.42], [3.11, 4.06, 10.0], [2.36, 1.54, 10.09], [3.08, 6.56, 10.42], [4.45, 0.14, 10.57], [4.91, 2.66, 10.66], [5.3, 5.14, 10.88], [0.38, 7.27, 10.97], [1.14, 3.75, 11.37], [0.33, 1.23, 11.44], [2.39, 8.36, 11.98], [4.42, 6.97, 12.51], [3.64, 4.46, 12.54], [4.41, 0.92, 12.92], [5.76, 3.05, 13.05], [6.2, 5.56, 13.21], [0.32, 8.07, 13.37], [1.67, 1.66, 13.5], [2.46, 6.64, 13.89], [1.67, 4.15, 13.94], [3.69, 2.76, 14.48], [5.74, 1.35, 15.0], [4.93, 7.36, 15.08], [5.7, 3.82, 15.5], [0.75, 5.98, 15.52], [1.2, 8.47, 15.69], [1.59, 2.48, 15.9], [2.98, 4.53, 16.16], [3.72, 1.07, 16.4], [2.92, 7.0, 16.5], [5.0, 5.7, 17.01], [0.82, 4.38, 17.52], [6.29, 1.46, 17.52], [0.72, 6.88, 17.94], [2.13, 0.2, 18.22], [2.32, 2.71, 18.42], [2.85, 5.4, 18.78], [4.28, 7.57, 18.46], [4.92, 3.69, 18.41], [4.26, 1.38, 18.77], [6.17, 11.09, 7.26], [1.84, 9.72, 7.64], [1.26, 15.85, 7.94], [1.93, 12.19, 7.8], [3.19, 14.36, 8.08], [3.73, 16.85, 8.0], [4.0, 10.75, 8.35], [5.22, 12.97, 8.36], [6.11, 9.34, 8.91], [5.34, 15.38, 8.94], [1.04, 13.91, 9.42], [3.12, 12.6, 10.0], [2.37, 10.07, 10.09], [3.09, 15.1, 10.42], [4.46, 8.67, 10.57], [4.92, 11.2, 10.66], [5.31, 13.67, 10.88], [0.39, 15.81, 10.97], [1.15, 12.28, 11.37], [0.34, 9.76, 11.44], [2.4, 16.9, 11.98], [4.43, 15.51, 12.51], [3.65, 12.99, 12.54], [4.42, 9.46, 12.92], [5.78, 11.58, 13.05], [6.21, 14.09, 13.21], [0.33, 16.6, 13.37], [1.68, 10.19, 13.5], [2.47, 15.18, 13.9], [1.67, 12.67, 13.92], [3.69, 11.29, 14.45], [5.72, 9.87, 14.99], [4.96, 15.93, 15.04], [5.7, 12.35, 15.43], [0.78, 14.49, 15.53], [1.25, 17.0, 15.75], [1.6, 10.94, 15.91], [2.96, 13.07, 16.04], [3.7, 9.57, 16.29], [3.01, 15.59, 16.47], [5.01, 14.23, 16.87], [0.67, 12.79, 17.49], [6.25, 10.25, 17.59], [0.75, 15.28, 17.9], [2.03, 8.94, 18.03], [2.33, 11.45, 18.45], [2.85, 13.91, 18.32], [4.38, 15.86, 18.69], [4.78, 12.46, 18.64], [4.19, 9.99, 18.59], [0.16, 15.57, 36.02], [1.78, 13.86, 35.75], [4.14, 13.86, 35.54], [2.45, 15.57, 34.02], [0.23, 13.86, 33.81], [4.86, 15.57, 33.99], [4.03, 13.86, 32.39], [1.71, 13.85, 31.96], [6.11, 15.57, 31.62], [3.01, 15.56, 30.41], [4.86, 13.86, 30.08], [0.89, 13.86, 29.7], [5.56, 15.58, 28.15], [3.38, 13.86, 28.15], [1.71, 15.57, 28.15], [0.89, 13.86, 26.6], [4.86, 13.86, 26.22], [3.01, 15.56, 25.89], [6.14, 15.54, 24.63], [1.7, 13.83, 24.3], [4.04, 13.8, 23.9], [2.4, 15.55, 22.45], [0.23, 13.83, 22.34], [4.89, 15.54, 22.46], [4.13, 14.01, 20.68], [1.75, 13.92, 20.41], [0.15, 15.72, 20.24], [0.16, 12.15, 36.02], [1.78, 10.44, 35.75], [4.14, 10.44, 35.54], [2.44, 12.15, 34.02], [0.23, 10.44, 33.81], [4.86, 12.15, 33.99], [4.02, 10.44, 32.39], [1.71, 10.44, 31.96], [6.11, 12.15, 31.62], [3.01, 12.15, 30.41], [4.85, 10.44, 30.08], [0.89, 10.44, 29.7], [5.55, 12.16, 28.15], [3.38, 10.45, 28.15], [1.7, 12.15, 28.15], [0.89, 10.44, 26.6], [4.85, 10.44, 26.22], [3.01, 12.15, 25.89], [6.18, 12.17, 24.61], [1.71, 10.48, 24.34], [4.05, 10.52, 23.92], [2.44, 12.18, 22.25], [0.26, 10.4, 22.41], [4.88, 12.17, 22.24], [4.13, 10.29, 20.98], [1.8, 10.05, 20.56], [0.34, 11.98, 20.13], [0.15, 8.74, 36.02], [1.77, 7.03, 35.75], [4.14, 7.03, 35.54], [2.44, 8.74, 34.02], [0.22, 7.03, 33.81], [4.86, 8.74, 33.99], [4.02, 7.03, 32.39], [1.71, 7.02, 31.96], [6.1, 8.74, 31.62], [3.0, 8.74, 30.41], [4.85, 7.03, 30.08], [0.88, 7.03, 29.7], [5.55, 8.75, 28.15], [3.38, 7.04, 28.15], [1.7, 8.74, 28.15], [0.88, 7.03, 26.6], [4.85, 7.03, 26.22], [3.0, 8.74, 25.89], [6.13, 8.72, 24.65], [1.67, 6.98, 24.32], [4.04, 6.96, 23.94], [2.39, 8.69, 22.59], [0.2, 7.01, 22.3], [4.87, 8.71, 22.53], [4.02, 7.14, 20.86], [1.73, 7.06, 20.44], [6.28, 8.63, 19.75], [0.15, 5.32, 36.02], [1.77, 3.61, 35.75], [4.13, 3.62, 35.54], [2.44, 5.32, 34.02], [0.22, 3.62, 33.81], [4.85, 5.32, 33.99], [4.01, 3.62, 32.39], [1.7, 3.61, 31.96], [6.1, 5.32, 31.62], [3.0, 5.32, 30.41], [4.84, 3.61, 30.08], [0.88, 3.62, 29.7], [5.54, 5.33, 28.15], [3.37, 3.62, 28.15], [1.7, 5.32, 28.15], [0.88, 3.62, 26.6], [4.84, 3.61, 26.22], [3.0, 5.32, 25.89], [6.15, 5.3, 24.62], [1.67, 3.61, 24.31], [4.0, 3.63, 23.9], [2.39, 5.33, 22.39], [0.17, 3.66, 22.35], [4.81, 5.32, 22.3], [3.98, 3.62, 20.67], [1.61, 3.97, 20.49], [6.12, 5.47, 19.87], [0.15, 1.91, 36.02], [1.76, 0.2, 35.75], [4.13, 0.2, 35.54], [2.43, 1.91, 34.02], [0.22, 0.2, 33.81], [4.85, 1.91, 33.99], [4.01, 0.2, 32.39], [1.7, 0.2, 31.96], [6.1, 1.91, 31.62], [2.99, 1.91, 30.41], [4.84, 0.2, 30.08], [0.88, 0.2, 29.7], [5.54, 1.92, 28.15], [3.37, 0.21, 28.15], [1.69, 1.91, 28.15], [0.88, 0.2, 26.6], [4.84, 0.2, 26.22], [3.0, 1.91, 25.89], [6.09, 1.96, 24.65], [1.69, 0.24, 24.35], [4.01, 0.24, 23.91], [2.39, 1.97, 22.32], [0.21, 0.28, 22.47], [4.82, 1.95, 22.31], [4.1, 0.1, 20.9], [1.8, 0.26, 20.62], [0.21, 2.01, 20.04]], "largest_force_eV_per_A": 0.019}, "notes_on_the_results": {"warnings": ["The pairs of endings don't all have the same shares of the elements at their interfaces. Between those that differ, the true order depends on the elements' chemical potentials, which the ranking leaves out.", "The comparison with measurements ranked the pairs of endings by their works of separation less the learned potential's costs of cutting their faces, and wasn't repeated with this ranking."], "why_null": "Values of other_endings that aren't known to be sound are left out."}, "run_times": ["structure search with the learned potential PET-MAD and D3 (235 atoms): 1,277 s on 16 vCPUs (AMD EPYC).", "r²SCAN+rVV10 relaxation of a slab in our DFT code, 7 runs (100 to 235 atoms): 171 to 1,815 s each on 16 vCPUs (AMD EPYC, Intel Xeon).", "r²SCAN+rVV10 single point of a slab in our DFT code, 3 runs (235 atoms): 326 to 428 s each on 60 vCPUs (Intel Xeon).", "r²SCAN+rVV10 single point of a slab in our DFT code, 4 runs (100 to 135 atoms): 115 to 290 s each on 16 vCPUs (AMD EPYC).", "r²SCAN+rVV10 single points of two or three slabs that differ in their far faces, for the ranking, in our DFT code (27 to 36 atoms): 157 s on 16 vCPUs (Intel Xeon)."]}